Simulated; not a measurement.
{"formula": "Sc6BiSb5", "space_group": "C2/m", "property": "orbital make-up of the electronic states", "method": {"name": "r²SCAN+rVV10, with Löwdin's projections of the states", "program": "our DFT code", "known_error": "In our tests on 61 crystals, our DFT code and VASP agreed within 0.05 eV on a centre and 1 point on a share nine times in ten, but another choice of orbitals often changes a share by 10 to 60% of itself, and typically moves a centre by 0.1 eV, or by 0.3 for an early metal's d and 0.7 for a metal's p."}, "notes": ["Our DFT code projects the states on free atoms' orbitals, made orthogonal by Löwdin's method, and our own script averages over energy, so counts and shares are approximate.", "A shell's centre is the mean energy of the middle 80% of its filled states, over all its element's atoms, and its marks are the means around their 10% and 90% points. Its count includes its share of the bonds, so a formally empty shell has one too.", "Energies are from the Fermi level, and states are counted down to −17 eV. A shell may have gaps between its marks, so its centre is a mean and needn't be a level. Weight in a distant band can pull a mark far out, and the centre too.", "Densities of states are of both spins, and are converged to about 5%, except beside narrow peaks and in dips. Those at the Fermi level are averaged over about 0.1 eV, so beside a steep edge they take in its tail.", "The rest of the states lies in shells that aren't named, such as most elements' outer s, or in no orbital, as between the atoms. Most metals' empty p shells aren't projected on, so their neighbours' counts and shares take in part of that weight.", "The d shell of Sc is wide enough to take in part of the neighbours' states, so its weight in the filled states and at the Fermi level can be too high.", "These states are calculated without spin–orbit coupling, which would split Bi 6p and Sb 5p."], "structure": {"cell": {"a": 7.201, "b": 12.466, "c": 7.205, "beta": 109.45}, "sites": [["Sc", "4i", 0.254, 0, 0.7489], ["Sc", "8j", 0.2469, 0.3312, 0.7472], ["Bi", "2a", 0, 0, 0], ["Sb", "2d", 0, 0.5, 0.5], ["Sb", "4g", 0, 0.333, 0], ["Sb", "4h", 0, 0.1651, 0.5]], "relaxed_in": "r²SCAN+rVV10", "starting_structure": "a calculated one from the Alexandria database"}, "values": {"filled_shells": {"Sc 3d": {"electrons_per_atom": 1.8, "centre_eV": -2.19, "lower_mark_eV": null, "upper_mark_eV": -0.9}, "Bi 6s": {"electrons_per_atom": 1.7, "centre_eV": -11.03, "lower_mark_eV": -11.3, "upper_mark_eV": -9.4}, "Bi 6p": {"electrons_per_atom": 3.9, "centre_eV": -2.38, "lower_mark_eV": -4.1, "upper_mark_eV": -1.1}, "Sb 5s": {"electrons_per_atom": 1.6, "centre_eV": -9.4, "lower_mark_eV": -10.1, "upper_mark_eV": -8.1}, "Sb 5p": {"electrons_per_atom": 4.0, "centre_eV": -2.56, "lower_mark_eV": -4.1, "upper_mark_eV": -1.3}}, "states_at_the_fermi_level_per_eV_per_atom": 0.15, "mean_states_per_eV_per_atom_in_ranges_from_the_fermi_level": {"−1.5 to 0 eV": 0.37, "−0.3 to 0 eV": 0.13, "0 to 0.3 eV": 0.17, "0 to 1.5 eV": 0.54}, "shares_at_the_fermi_level_percent": {"Sc 3d": 68, "Sb 5p": 22, "Bi 6p": 5, "the rest": 5}, "states_at_the_fermi_level_per_eV_per_atom_of_its_element": {"Sc 3d": 0.2, "Bi 6s": 0.0, "Bi 6p": 0.094, "Sb 5s": 0.001, "Sb 5p": 0.077}}, "ground_state": {"method": "r²SCAN+rVV10", "program": "our DFT code", "energy_above_hull_meV_per_atom": 2, "magnetic_order": "none"}, "notes_on_the_results": {"notes": ["Part of Sc 3d lies far down, among the s bands, which pull its lower mark down to −6.2 eV, so that isn't given as a value.", "Within 1.5 eV of the Fermi level the density of states, per eV and atom and averaged over about 0.1 eV, is highest (1.32) at the upper end of that range. Within 1.5 eV of the Fermi level it is lowest (0.13) at −0.30 eV."]}, "run_times": {"this_property": ["Our DFT code, r²SCAN+rVV10 single point with density of states (12 atoms, 6×6×6 k-mesh, 1,210-point k-mesh for the density of states): 61 s on 16 vCPUs (AMD EPYC)."]}}